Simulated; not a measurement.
{"formula": "ScNi2Zn2", "space_group": "C2/m", "property": "orbital make-up of the electronic states", "method": {"name": "r²SCAN, with Löwdin's projections of the states", "program": "our DFT code", "known_error": "In our tests on 61 crystals, our DFT code and VASP agreed within 0.05 eV on a centre and 1 point on a share nine times in ten, but another choice of orbitals often changes a share by 10 to 60% of itself, and typically moves a centre by 0.1 eV, or by 0.3 for an early metal's d and 0.7 for a metal's p."}, "notes": ["Our DFT code projects the states on free atoms' orbitals, made orthogonal by Löwdin's method, and our own script averages over energy, so counts and shares are approximate.", "A shell's centre is the mean energy of the middle 80% of its filled states, over all its element's atoms, and its marks are the means around their 10% and 90% points. Its count includes its share of the bonds, so a formally empty shell has one too.", "In our tests against measurement (in arXiv:1505.05245 and arXiv:2007.11150), r²SCAN put the d states of Zn and Cd 1.6 to 3.2 eV too high.", "Energies are from the Fermi level, and states are counted down to −12 eV, or −17 for Sc 3d and Zn 3d. A shell may have gaps between its marks, so its centre is a mean and needn't be a level. Weight in a distant band can pull a mark far out, and the centre too.", "Densities of states are of both spins, and are converged to about 5%, except beside narrow peaks and in dips. Those at the Fermi level are averaged over about 0.1 eV, so beside a steep edge they take in its tail.", "The rest of the states lies in shells that aren't named, such as most elements' outer s, or in no orbital, as between the atoms. Most metals' empty p shells aren't projected on, so their neighbours' counts and shares take in part of that weight.", "The d shell of Sc is wide enough to take in part of the neighbours' states, so its weight in the filled states and at the Fermi level can be too high."], "values": {"filled_shells": {"Sc 3d": {"electrons_per_atom": 2.2, "centre_eV": -2.4, "lower_mark_eV": -5.6, "upper_mark_eV": -0.4}, "Ni 3d": {"electrons_per_atom": 9.0, "centre_eV": -1.86, "lower_mark_eV": -3.0, "upper_mark_eV": -0.9}, "Zn 3d": {"electrons_per_atom": 9.9, "centre_eV": -7.44, "lower_mark_eV": -7.8, "upper_mark_eV": -7.1}}, "states_at_the_fermi_level_per_eV_per_atom": 0.52, "mean_states_per_eV_per_atom_in_ranges_from_the_fermi_level": {"−1.5 to 0 eV": 0.96, "−0.3 to 0 eV": 0.49, "0 to 0.3 eV": 0.51, "0 to 1.5 eV": 0.42}, "shares_at_the_fermi_level_percent": {"Ni 3d": 39, "Sc 3d": 26, "Zn 3d": 1, "the rest": 34}, "states_at_the_fermi_level_per_eV_per_atom_of_its_element": {"Sc 3d": 0.67, "Ni 3d": 0.51, "Zn 3d": 0.008}}, "structure": {"cell": {"a": 7.313, "b": 4.322, "c": 4.704, "beta": 113.38}, "sites": [["Sc", "2a", 0, 0, 0], ["Ni", "4i", 0.3906, 0, 0.2233], ["Zn", "4i", 0.2409, 0, 0.6463]], "relaxed_in": "r²SCAN", "starting_structure": "a calculated one from the Alexandria database"}, "ground_state": {"method": "r²SCAN", "program": "our DFT code", "energy_above_hull_meV_per_atom": 60, "magnetic_order": "none"}, "notes_on_the_results": {"notes": ["Within 1.5 eV of the Fermi level the density of states, per eV and atom and averaged over about 0.1 eV, is highest (2.23) at −1.40 eV. It stays above half of that from −2.58 to −1.12 eV, which reaches beyond those 1.5 eV. Within 1.5 eV of the Fermi level it is lowest (0.31) at +1.10 eV."]}, "run_times": {"this_property": ["Our DFT code, r²SCAN single point with density of states (5 atoms, 800 k-points, 4,860-point k-mesh for the density of states): 19 s on 16 vCPUs (AMD EPYC)."]}}